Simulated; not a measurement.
{"formula": "TiNbCr", "space_group": "Imma", "property": "electric field gradients and quadrupole couplings", "method": {"name": "r²SCAN", "program": "dft", "known_error": "In our tests on 74 crystals, none a known magnet or with a U, 83 quadrupole couplings lay typically 10% from the measured ones, but small ones can be far off, and in four salts with nearly degenerate d orbitals Fe's Mössbauer splittings were mostly 1.6 to 3 times too large."}, "notes": ["The gradients are for atoms at rest. Vzz is the tensor's principal value of largest size. A coupling is the size of eQVzz/h, for the isotope's tabulated quadrupole moment Q (Stone, IAEA, INDC(NDS)-0833, 2021).", "The gradients are those of the magnetic state, whose order, uneven filling of the orbitals or slight distortion can give a site a gradient or an asymmetry that the structure's symmetry forbids. Where it makes a site's atoms differ, the largest is given. An NQR line leaves out the hyperfine field of that order, which would split it.", "The remaining notes are on the crystal's structure and ground state.", "r²SCAN puts the magnetic metals Cr, Fe and Co too low in energy beside many of their compounds, so one that has been made can seem unstable, most of all where that element is among its competing phases.", "r²SCAN can give a metal moments that are too large, or that the real one lacks, and can choose the wrong order."], "caution": "Some of these results are doubtful; see the notes after them.", "structure": {"cell": {"a": 5.089, "b": 5.344, "c": 7.25}, "sites": [["Ti", "4e", 0, 0.25, 0.6214], ["Nb", "4a", 0, 0, 0], ["Cr", "4c", 0.25, 0.25, 0.25]], "relaxed_in": "r²SCAN", "starting_structure": "a guess, made by putting other elements into a structure that a learned potential had relaxed, and scaling its cell"}, "values": {"sites": {"Ti": {"Vzz_1e21_V_per_m2": -0.99, "asymmetry": 0.64, "isotope": "49Ti", "quadrupole_coupling_size_MHz": 5.89, "highest_NQR_line_MHz": 1.21}, "Nb": {"Vzz_1e21_V_per_m2": 5.42, "asymmetry": 0.7, "Vzz_axis": "at 37° to its shortest bond (to Cr)", "isotope": "93Nb", "quadrupole_coupling_size_MHz": 41.9, "highest_NQR_line_MHz": 6.7}, "Cr": {"Vzz_1e21_V_per_m2": -1.73, "asymmetry": 0.35, "isotope": "53Cr", "quadrupole_coupling_size_MHz": 6.27, "highest_NQR_line_MHz": 3.2}}}, "ground_state": {"method": "r²SCAN", "program": "dft", "energy_above_hull_meV_per_atom": 204, "magnetic_order": "antiferromagnetic"}, "notes_on_the_results": {"notes": ["By Löwdin's projections, Nb's d orbitals hold 4.62 electrons, and dxy + dx²−y² − (dxz + dyz)/2 − dz² is −0.08, with z along the axis of Vzz. These counts move charge from anions to cations, so they compare only between sites with like neighbours, and to about 0.03 electron. A positive imbalance makes Vzz more positive, but uneven p orbitals, which aren't counted, often outweigh it.", "At Ti and Cr, a coarser mesh of k-points may change the gradient by up to a quarter, or by 0.04 × 10²¹ V/m² where it is small."]}, "run_times": {"this_property": ["r²SCAN single point with electric field gradients, 2 runs (12 atoms, spin-polarised): 29 s (480 k-points) and 50 s (972 k-points) on 16 vCPUs (AMD EPYC).", "r²SCAN single point (12 atoms, 504 k-points, spin-polarised): 34 s on 16 vCPUs (AMD EPYC).", "Together these used 30 vCPU-minutes."]}}